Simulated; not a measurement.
{"formula": "Y4PdTe2Se", "space_group": "P2/m", "property": "band gap", "method": {"name": "HSE06, without phonons or spin–orbit coupling", "program": "dft", "known_error": "In our tests HSE06 closed several narrow gaps, of up to 0.3 eV, and an optical one of 0.75 eV. A zero can also be false where the real crystal has a lower symmetry."}, "notes": ["The calculation keeps the crystal's symmetry, so it could miss a gap that needs orbitals or charges to order, or atoms to pair."], "values": {"band_gap_eV": 0.0, "band_gap_with_spin_orbit_eV": null}, "structure": {"cell": {"a": 7.368, "b": 4.125, "c": 7.422, "beta": 109.01}, "sites": [["Y", "2m", 0.2553, 0, 0.7744], ["Y", "2n", 0.2263, 0.5, 0.2142], ["Pd", "1a", 0, 0, 0], ["Te", "1f", 0, 0.5, 0.5], ["Te", "1g", 0.5, 0, 0.5], ["Se", "1e", 0.5, 0.5, 0]], "relaxed_in": "r²SCAN+rVV10", "starting_structure": "a calculated one from the Alexandria database"}, "ground_state": {"method": "r²SCAN+rVV10", "program": "dft", "energy_above_hull_meV_per_atom": 36, "band_gap_eV": 0.0, "band_gap_with_spin_orbit_eV": 0.0, "magnetic_order": "none"}, "notes_on_the_results": {"notes": ["HSE06 with spin–orbit coupling wasn't run, since so plain a metal would have no gap with it either."]}, "run_times": {"this_property": ["HSE06 single point with band energies (8 atoms, 80 k-points, bands at 12 k-points): 26 s on 16 vCPUs (AMD EPYC).", "HSE06 single point (8 atoms, 80 k-points): 22 s on 16 vCPUs (AMD EPYC).", "Together these used 13 vCPU-minutes."]}}